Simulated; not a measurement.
{"series": "Binding of I⁻, to give M(II) with 2 × iodide, at a net charge of 0", "what_changes": "the element M", "about": "These values are gathered from the members' own records, and the series may have further members that aren't given here. A pair of members is compared in the methods that have both. The methods disagree on it if two put it in opposite orders, each by more than any stated margin, and it's otherwise too close to tell if one is within that margin. Signs are counted likewise. A percentage is null where the mean size is within the margin. Agreement between methods doesn't show that they're right.", "quantities": [{"quantity": "log₁₀ K of binding, with 12 outer waters", "methods_and_checks": ["Single points in def2-TZVPD and SMD water, with any CCSD(T) in a local approximation (DLPNO) and near its basis limit, on B3LYP-D4's structures and vibrations of the lowest forms that a learned potential proposed, at 25 °C. Any CCSD(T) has ωB97M-V's outer waters. All methods share their arrangements, which scatter by about 6 kJ/mol a solute, so small differences between members may be chance. Against 553 binding constants that were measured, or follow from measured constants, ωB97M-V's values with 12 outer waters were 2.5 powers of ten off on average (50% of their mean size), with a mean error of +1.8. The other methods' average misses were: PBE0-D3(BJ) 3.3, r²SCAN-D4 2.9, CCSD(T) 2.5 (on 131). Between like-charged cases that differ only in the ion or the ligand, the 2741 changes were off by 67% of their measured mean size, and 92% of the 1754 of a power of ten or more had the right sign. Within one oxidation state, the 2708 changes were off by 67% of their measured mean size, and 92% of the 1736 of a power of ten or more had the right sign. The check of ωB97M-V, whose marks were 2 powers of ten, 50% and 85%, was missed."], "members": [{"member": "Co", "note": "[CoI(H₂O)₅]⁺ + I⁻ ⇌ [CoI₂(H₂O)₄] + H₂O.", "ωB97M-V": -3.0, "PBE0-D3(BJ)": -3.6, "r²SCAN-D4": -3.0}, {"member": "Ni", "note": "[NiI(H₂O)₅]⁺ + I⁻ ⇌ [NiI₂(H₂O)₄] + H₂O.", "ωB97M-V": -3.1, "PBE0-D3(BJ)": -2.2, "r²SCAN-D4": -2.5}, {"member": "Cu", "note": "[CuI(H₂O)₄]⁺ + I⁻ ⇌ [CuI₂(H₂O)₃] + H₂O.", "ωB97M-V": -1.6, "PBE0-D3(BJ)": -1.9, "r²SCAN-D4": -0.7}, {"member": "Zn", "note": "[ZnI(H₂O)₅]⁺ + I⁻ ⇌ [ZnI₂(H₂O)₂] + 3 H₂O.", "ωB97M-V": -1.2, "PBE0-D3(BJ)": 2.8, "r²SCAN-D4": -0.1, "CCSD(T)": 2.1}], "agreement": {"margin": 0.5, "all methods": {"on_each_member's_sign": {"agree": 3, "disagree": 1}, "on_each_pair's_order": {"agree": 3, "disagree": 0, "too_close_to_tell": 3}}, "PBE0-D3(BJ) against ωB97M-V": {"on_each_member's_sign": {"agree": 3, "disagree": 1}, "on_each_pair's_order": {"agree": 3, "disagree": 0, "too_close_to_tell": 3}, "mean_difference": 1.0, "mean_absolute_difference_as_percent_of_the_mean_size": 65.2, "mean_absolute_difference_in_changes_between_members_as_percent_of_their_mean_size": 211.3}, "r²SCAN-D4 against ωB97M-V": {"on_each_member's_sign": {"agree": 3, "disagree": 0, "too_close_to_tell": 1}, "on_each_pair's_order": {"agree": 4, "disagree": 0, "too_close_to_tell": 2}, "mean_difference": 0.65, "mean_absolute_difference_as_percent_of_the_mean_size": 29.2, "mean_absolute_difference_in_changes_between_members_as_percent_of_their_mean_size": 50.7}}}, {"quantity": "log₁₀ K of binding, with no outer waters", "methods_and_checks": ["Single points in def2-TZVPD and SMD water, with any CCSD(T) in a local approximation (DLPNO) and near its basis limit, on B3LYP-D4's structures and vibrations of the lowest forms that a learned potential proposed, at 25 °C. Each species' form was chosen by ωB97M-V, allowing for outer waters, and so needn't be its lowest without them, or in another method. Against 553 binding constants that were measured, or follow from measured constants, ωB97M-V's values with no outer waters were 9.3 powers of ten off on average (185% of their mean size), with a mean error of +9.3. The other methods' average misses were: PBE0-D3(BJ) 10.0, r²SCAN-D4 10.1, LC-ωPBE-D3(BJ) 10.4, CCSD(T) 9.1 (on 188). Between like-charged cases that differ only in the ion or the ligand, the 2741 changes were off by 121% of their measured mean size, and 93% of the 1754 of a power of ten or more had the right sign. Within one oxidation state, the 2708 changes were off by 120% of their measured mean size, and 93% of the 1736 of a power of ten or more had the right sign. The check of ωB97M-V, whose marks were 2 powers of ten, 50% and 85%, was missed."], "members": [{"member": "Co", "note": "[CoI(H₂O)₅]⁺ + I⁻ ⇌ [CoI₂(H₂O)₄] + H₂O.", "ωB97M-V": 1.0, "PBE0-D3(BJ)": 1.8, "r²SCAN-D4": 1.2, "LC-ωPBE-D3(BJ)": 2.0}, {"member": "Ni", "note": "[NiI(H₂O)₅]⁺ + I⁻ ⇌ [NiI₂(H₂O)₄] + H₂O.", "ωB97M-V": 1.3, "PBE0-D3(BJ)": 1.8, "r²SCAN-D4": 1.6, "LC-ωPBE-D3(BJ)": 2.0}, {"member": "Cu", "note": "[CuI(H₂O)₄]⁺ + I⁻ ⇌ [CuI₂(H₂O)₃] + H₂O.", "ωB97M-V": 5.1, "PBE0-D3(BJ)": 6.4, "r²SCAN-D4": 6.8, "LC-ωPBE-D3(BJ)": 6.8}, {"member": "Zn", "note": "[ZnI(H₂O)₅]⁺ + I⁻ ⇌ [ZnI₂(H₂O)₂] + 3 H₂O.", "ωB97M-V": 6.4, "PBE0-D3(BJ)": 8.4, "r²SCAN-D4": 5.9, "LC-ωPBE-D3(BJ)": 9.2, "CCSD(T)": 9.6}], "agreement": {"margin": 0.5, "all methods": {"on_each_member's_sign": {"agree": 4, "disagree": 0}, "on_each_pair's_order": {"agree": 4, "disagree": 1, "too_close_to_tell": 1}}, "PBE0-D3(BJ) against ωB97M-V": {"on_each_member's_sign": {"agree": 4, "disagree": 0}, "on_each_pair's_order": {"agree": 5, "disagree": 0, "too_close_to_tell": 1}, "mean_difference": 1.15, "mean_absolute_difference_as_percent_of_the_mean_size": 33.3, "mean_absolute_difference_in_changes_between_members_as_percent_of_their_mean_size": 25.0}, "r²SCAN-D4 against ωB97M-V": {"on_each_member's_sign": {"agree": 4, "disagree": 0}, "on_each_pair's_order": {"agree": 4, "disagree": 1, "too_close_to_tell": 1}, "mean_difference": 0.425, "mean_absolute_difference_as_percent_of_the_mean_size": 19.6, "mean_absolute_difference_in_changes_between_members_as_percent_of_their_mean_size": 33.5}, "LC-ωPBE-D3(BJ) against ωB97M-V": {"on_each_member's_sign": {"agree": 4, "disagree": 0}, "on_each_pair's_order": {"agree": 5, "disagree": 0, "too_close_to_tell": 1}, "mean_difference": 1.55, "mean_absolute_difference_as_percent_of_the_mean_size": 44.9, "mean_absolute_difference_in_changes_between_members_as_percent_of_their_mean_size": 35.0}}}, {"quantity": "the product's shortest bond from the centre to that ligand, in Å", "methods_and_checks": ["B3LYP-D4 in C-PCM water, with no outer waters. Each species' form was chosen by ωB97M-V, allowing for outer waters, and so needn't be its lowest without them, or in another method."], "members": [{"member": "Co", "note": "In [CoI₂(H₂O)₄].", "B3LYP-D4": 2.796}, {"member": "Ni", "note": "In [NiI₂(H₂O)₄].", "B3LYP-D4": 2.782}, {"member": "Cu", "note": "In [CuI₂(H₂O)₃].", "B3LYP-D4": 2.629}, {"member": "Zn", "note": "In [ZnI₂(H₂O)₂].", "B3LYP-D4": 2.58}]}]}